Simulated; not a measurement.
{"formula": "GeAs", "space_group": "C2/m", "property": "Bader charges", "method": {"name": "r²SCAN+rVV10, with Bader's analysis of the density", "program": "our DFT code", "known_error": "In our tests on over 100 crystals, our DFT code's and VASP's mean charges of an element differed by 0.01 e in the median, and by about 0.3 e at most, in perchlorates, where our DFT code's match a calculation with all the electrons."}, "notes": ["Sites are numbered by element in the order of the structure's list, and are given only where an element's atoms differ by 0.05 e or more.", "A Bader charge is not an oxidation state: in a salt it's usually smaller, and in an alloy it also counts how the atoms share the space.", "Our own script averages the atoms' charges, and gives any maximum of the density on a bond between two like atoms of a non-metal or metalloid to those atoms."], "caution": "The crystal's structure or ground state is in some doubt; see the notes after the results.", "values": {"mean_charges_e": {"Ge": 0.31, "As": -0.31}, "charges_of_unlike_sites_e": {"As1": -0.33, "As2": -0.27, "As3": -0.33}, "mean_basin_volumes_Å3": {"Ge": 19.6, "As": 27.5}}, "structure": {"cell": {"a": 15.96, "b": 3.784, "c": 9.614, "beta": 102.83}, "sites": [["Ge", "4i", 0.0678, 0, 0.0902], ["Ge", "4i", 0.2576, 0, 0.7117], ["Ge", "4i", 0.3713, 0, 0.578], ["As", "4i", 0.034, 0, 0.3303], ["As", "4i", 0.3426, 0, 0.317], ["As", "4i", 0.3433, 0, 0.9561]], "relaxed_in": "r²SCAN+rVV10", "starting_structure": "a calculated one from the Materials Project"}, "ground_state": {"method": "r²SCAN+rVV10", "program": "our DFT code", "energy_above_hull_meV_per_atom": 0, "magnetic_order": "none"}, "notes_on_the_results": {"notes": ["The remaining notes are on the crystal's structure and ground state.", "At its size, the gap in r²SCAN+rVV10 is typically 20 to 40% too narrow, by our tests, and can be under half the real one."]}, "run_times": {"this_property": ["Our DFT code, r²SCAN+rVV10 single point with Bader charges (12 atoms, 144 k-points): 15 s on 16 vCPUs (Intel Xeon)."]}}